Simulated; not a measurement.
{"formula": "Mg3NiPd12", "space_group": "P4/mmm", "property": "magnetocrystalline anisotropy and orbital moments", "method": {"name": "r²SCAN with spin–orbit coupling, by second variation with a local stand-in for r²SCAN's exchange–correlation kernel in the spins' response", "program": "dft", "known_error": "On 20 ferromagnetic metals in our tests, given their measured structures and orders, it had the measured easy direction for 15 and the anisotropy constant within a factor of two for 10, but another order can reverse its sign."}, "notes": ["Orbital moments are means over a site's atoms, within atomic spheres, in second variation, and positive where parallel to the atom's spin.", "The finest k-mesh has 5,400 points, with 135 empty bands and a smearing of 0.1 eV.", "The anisotropy is for 0 K, and includes the dipolar energy. We haven't tested the orbital moments against measurements.", "An element's sites are numbered as they come in the structure.", "The remaining notes are on the crystal's structure and ground state.", "r²SCAN can give a metal moments that are too large, or that the real one lacks, and can choose the wrong order."], "caution": "The crystal's structure or ground state is in some doubt; see the notes after the results.", "structure": {"cell": {"a": 3.897, "c": 15.682}, "sites": [["Mg", "1a", 0, 0, 0], ["Mg", "2g", 0, 0, 0.2536], ["Ni", "1b", 0, 0, 0.5], ["Pd", "1c", 0.5, 0.5, 0], ["Pd", "1d", 0.5, 0.5, 0.5], ["Pd", "2h", 0.5, 0.5, 0.2544], ["Pd", "4i", 0, 0.5, 0.1272], ["Pd", "4i", 0, 0.5, 0.3815]], "relaxed_in": "r²SCAN", "starting_structure": "a calculated one from the Alexandria database"}, "values": {"anisotropy_constant_MJ_per_m3": 0.12, "anisotropy_energy_meV_per_magnetic_atom": 0.18, "easy_axis": "c", "direction_is_clear_of_the_k_point_error": true, "spin_magnetisation_T": 0.1, "orbital_moments_μB": {"spins along c": {"Ni": 0.083, "Pd1": 0.002, "Pd2": 0.029, "Pd3": 0.004, "Pd4": 0.002, "Pd5": 0.022}, "spins along a": {"Ni": 0.101, "Pd1": 0.001, "Pd2": 0.028, "Pd3": 0.006, "Pd4": 0.003, "Pd5": 0.018}}}, "ground_state": {"method": "r²SCAN", "program": "dft", "energy_above_hull_meV_per_atom": 27, "magnetic_order": "ferromagnetic", "kind_of_order_is_decided_in_this_method": false}, "notes_on_the_results": {"notes": ["Spin–orbit coupling is added to the collinear state by second variation. In r²SCAN the spin moments within atomic spheres are Ni 1.01, Pd2 0.23, Pd3 0.06, Pd5 0.20 μB.", "The easy axis is c. Spins at right angles to it, along a, cost 0.184 meV per magnetic atom more, so K = 0.124 MJ/m³, to within about 0.020 from the k-points and their smearing.", "In meV per magnetic atom, the energy along a less that along c is made of +0.198 from spin–orbit coupling in second variation and −0.014 from the dipolar fields of every atom's moment (without a sample's shape). Half the change in each element's spin–orbit energy is Mg +0.000, Ni +0.282, Pd −0.086. That splits what two elements cause together equally between them, and would add up to the first part if second order were exact.", "The anisotropy field 2|K|/M would be 3.03 T and the hardness 3.84, but no field, magnetic hardness or energy product is given as a value where μ₀M is under 0.2 T.", "The remaining notes are on the crystal's structure and ground state.", "The magnetic order is undecided, since the lowest states are too close to rank with confidence."]}, "run_times": {"this_property": ["r²SCAN single point with force-theorem magnetic anisotropy, 3 runs (16 atoms, 200 k-points, spin-polarised): from 69 s to 12 min (5,400-point k-mesh for the non-self-consistent bands) on 16 vCPUs (Intel Xeon), summing to 17 min.", "pymatgen, Ewald sums of magnetic dipoles: 2 s on 4 vCPUs (AMD EPYC).", "Together these used 4.5 vCPU-hours."]}}